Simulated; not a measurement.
{"formula": "Ca2Cu2Ag", "space_group": "P4/mbm", "property": "plasma frequency and Fermi velocity", "method": {"name": "r²SCAN", "program": "The DFT code and BoltzTraP2 26.3.1", "known_error": "In our tests on 28 metals, its plasma frequencies missed the measured ones by 13% in the median and were mostly too high, most of all in the magnets Fe and FeSn, at 1.7 and 2.6 times the measured."}, "notes": ["BoltzTraP2 interpolated the bands from 255 irreducible k-points. The sums over the Fermi surface are at 300 K, without spin–orbit coupling. The plasma frequency is Drude's, unscreened. All electrons are taken to have one mean free path λ, which isn't calculated. Correlations that make electrons heavier are left out."], "structure": {"cell": {"a": 7.274, "c": 4.048}, "sites": [["Ca", "4g", 0.1802, 0.6802, 0], ["Cu", "4h", 0.3832, 0.8832, 0.5], ["Ag", "2b", 0, 0, 0.5]], "relaxed_in": "r²SCAN", "starting_structure": "a calculated one from the Alexandria database"}, "values": {"plasma_frequency_eV": 4.63, "rms_fermi_velocity_1e5_m_per_s": 6.49, "resistivity_times_mean_free_path_1e-16_ohm_m2": 16.1, "lowest_plasma_frequency_eV": 4.61, "highest_plasma_frequency_eV": 4.67, "resistivity_times_mean_free_path_along_best_axis_1e-16_ohm_m2": 15.9, "resistivity_times_mean_free_path_along_worst_axis_1e-16_ohm_m2": 16.5}, "ground_state": {"method": "r²SCAN", "program": "dft", "energy_above_hull_meV_per_atom": 82, "magnetic_order": "none"}, "notes_on_the_results": {"notes": ["The plasma frequency is 4.61 eV in the ab plane and 4.67 along c, with a root mean square of 4.63. On their own k-mesh, these sums have 0.42 states per eV and atom at the Fermi level.", "The resistivity times λ is 15.9 × 10⁻¹⁶ Ω m² in the ab plane and 16.5 along c, with a harmonic mean of 16.1."]}, "run_times": {"this_property": ["r²SCAN single point with band energies (10 atoms, 216 k-points, bands at 48 k-points): 15 s on 4 vCPUs (AMD EPYC).", "r²SCAN single point with band energies, 4 runs (10 atoms, 216 k-points): from 7 s (bands at 110 k-points) to 40 s (bands at 320 k-points) on 16 vCPUs, summing to 82 s.", "BoltzTraP2, band interpolation and Boltzmann transport, 3 runs (10 atoms): from 13 s (9 bands, 255 irreducible k-points) to 17 s (9 bands, 110 irreducible k-points) on 4 vCPUs (Intel Xeon), summing to 46 s.", "Together these used 26 vCPU-minutes."]}}